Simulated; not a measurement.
{"formula": "Mg8Au2Ge", "space_group": "Immm", "property": "relaxed structure and formation energy", "method": {"name": "r²SCAN", "program": "our DFT code", "known_error": "On alloys and other crystals with few anions or none in our tests, it missed measured formation enthalpies by 0.05 eV per atom and volumes by 1.5% on average. Its competing phases and elements may have used any of our builds. Put on one zero, their energies agreed within 0.13 meV per atom in nine of ten, but about one magnetic run in fifty ended in another state."}, "notes": ["A learned potential took the relaxation's first steps, and DFT finished it. No distortion of lower symmetry was looked for, except any that an order of spins or orbitals brings, so the crystal may be unstable against one.", "The values with spin–orbit coupling rest on a further run, with no atom moved. All the others leave it out. In our tests on six compounds, our DFT code and VASP differed by 0.01 eV per atom on average in the coupling's effect on the formation energy.", "The hull is built from a list of measured and predicted phases of these elements, in the same method. Most of those were relaxed by a learned potential and then loosely by DFT, which in a few left the potential's cell as it was.", "In our tests the cohesive energies of 22 transition metals missed by 0.4 eV per atom on average, and a compound carries its elements' errors in proportion.", "The states at the Fermi level are averaged over about 0.1 eV.", "A label such as Mg1 counts that element's sites, in the structure's order.", "The formation energy is relative to hcp Mg, fcc Au and diamond Ge.", "Our list of phases has no other structure of this formula, so none was compared."], "values": {"formation_energy_eV_per_atom": -0.328, "energy_above_hull_meV_per_atom": 83, "cohesive_energy_eV_per_atom": 2.55, "band_gap_eV": 0.0, "states_at_fermi_level_per_eV_per_atom": 0.29, "unenhanced_sommerfeld_coefficient_mJ_per_K2_per_mol_of_atoms": 0.68, "density_g_per_cm3": 5.12, "volume_Å3_per_atom": 19.47, "magnetic_order": "none", "formation_energy_with_spin_orbit_eV_per_atom": -0.342, "band_gap_with_spin_orbit_eV": 0.0, "states_at_fermi_level_with_spin_orbit_per_eV_per_atom": 0.28, "dimensions_of_bonding": 3, "is_polar": false, "nearest_neighbours_Å": {"Mg–Au": 2.8, "Mg–Ge": 2.81, "Mg–Mg": 2.87}, "neighbours": {"Mg1": "2 Au at 2.88 Å, 7 Mg (1 at 2.90, 2 at 3.02 and 4 at 3.18 Å) and 2 Ge at 2.98 Å", "Mg2": "8 Mg (2 at 2.87, 4 at 2.93 and 2 at 3.02 Å), 4 Au (2 at 3.13 and 2 at 3.33 Å) and 2 Ge at 3.32 Å", "Mg3": "3 Au (2 at 2.80 and 1 at 2.91 Å), 1 Ge at 2.81 Å and 6 Mg at 2.87 to 3.18 Å", "Au": "12 Mg at 2.80 to 3.33 Å [distorted anticuboctahedron]", "Ge": "12 Mg (4 at 2.81, 4 at 2.98 and 4 at 3.32 Å) [distorted cuboctahedron]"}, "lowest_mixture_of_other_formulas": [{"formula": "Mg3Au", "space_group": "P6_3cm", "share_of_atoms": 0.727, "formation_energy_eV_per_atom": -0.434, "structure_is_from": "the Materials Project"}, {"formula": "Mg2Ge", "space_group": "Fm-3m", "share_of_atoms": 0.273, "formation_energy_eV_per_atom": -0.351, "structure_is_from": "the Materials Project"}], "energy_above_that_mixture_meV_per_atom": 83}, "structure": {"cell": {"a": 4.631, "b": 6.646, "c": 13.918}, "sites": [["Mg", "4g", 0, 0.2821, 0], ["Mg", "4i", 0, 0, 0.1705], ["Mg", "8l", 0, 0.2323, 0.3441], ["Au", "4j", 0.5, 0, 0.3213], ["Ge", "2b", 0, 0.5, 0.5]], "relaxed_in": "r²SCAN", "before_relaxation": {"source": "a calculated one from the Alexandria database", "space_group": "Immm", "cell": {"a": 4.694, "b": 6.644, "c": 14.067}, "sites": [["Mg", "4g", 0, 0.28, 0], ["Mg", "4i", 0, 0, 0.1708], ["Mg", "8l", 0, 0.2319, 0.3459], ["Au", "4j", 0.5, 0, 0.3197], ["Ge", "2b", 0, 0.5, 0.5]]}}, "notes_on_the_results": {"notes": ["No moments survive from a start with parallel spins."]}, "run_times": {"relaxation_and_ground_state": ["The learned potential PET-MAD, first guess at the structure, which DFT may not use (11 atoms): 19 s on 4 vCPUs (AMD EPYC).", "Our DFT code, r²SCAN single point, 4 runs (11 atoms): from 9 s (144 k-points, light settings) to 22 s (432 k-points) on 4 vCPUs (AMD EPYC), summing to 64 s.", "Our DFT code, r²SCAN relaxation (11 atoms, 200 k-points, 5 steps): 8 s on 16 vCPUs (AMD EPYC).", "Our DFT code, r²SCAN single point with band energies (11 atoms, 192 k-points, bands at 175 k-points): 12 s on 16 vCPUs (AMD EPYC).", "Our DFT code, r²SCAN single point with density of states (11 atoms, 135 k-points, 1,080-point k-mesh for the density of states): 9 s on 16 vCPUs (AMD EPYC).", "Our DFT code, r²SCAN+SOC single point with density of states (11 atoms, 135 k-points, 1,080-point k-mesh for the density of states): 35 s on 16 vCPUs (AMD EPYC).", "Together these used 23 vCPU-minutes."]}}